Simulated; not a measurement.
{"formula": "SrCoIrO6", "space_group": "P312", "property": "a calculation that gave no result", "of": {"calculation": "the phonons' Boltzmann equation", "settings": {"functional": "r2SCAN+U", "temperature": 300, "grain": 100}}, "method": {"name": "the phonons' Boltzmann equation, for the crystal as relaxed in r²SCAN+U (U = 2.3 eV on Co)", "program": "dft"}, "notes": ["The remaining notes are on the crystal's structure and ground state.", "The magnetic orders were compared without spin–orbit coupling, which is strong on Ir, and can change which is lowest.", "r²SCAN+U can choose the wrong magnetic order, or give one to a crystal that really has none."], "caution": "The crystal's structure or ground state is in some doubt; see the notes after the results.", "structure": {"cell": {"a": 5.039, "c": 5.351}, "sites": [["Sr", "1a", 0, 0, 0], ["Co", "1d", "1/3", "2/3", 0.5], ["Ir", "1f", "2/3", "1/3", 0.5], ["O", "6l", 0.0029, 0.3814, 0.6954]], "relaxed_in": "r²SCAN+U (U = 2.3 eV on Co)", "starting_structure": "a calculated one from the Alexandria database"}, "ground_state": {"method": "r²SCAN+U", "program": "dft", "energy_above_hull_meV_per_atom": 26, "magnetic_order": "antiferromagnetic"}, "notes_on_the_results": {"notes": ["The conductivity isn't settled, since in 1 of the first 2 pairs of displaced supercells the electrons settled with other magnetic moments than the crystal's at rest. The supercells have other k-points and another smearing than the ground state, which can change a metal's moments too.", "The remaining notes are on the crystal's structure and ground state.", "In its magnetic order, a distortion strains the crystal by up to 1.2% and shifts atoms by up to 0.03 Å, which is averaged out in the structure that is given.", "The crystal comes out as a metal with its U, which suits insulators: a U favours moments, and an order of charges or orbitals that would open a gap can be missed.", "Spin–orbit coupling takes the ground state's density of states at the Fermi level from 0.25 to 0.32 per eV per atom."]}, "run_times": {"this_calculation": ["Drawing of randomly displaced supercells: 2 s on 4 vCPUs (AMD EPYC).", "r²SCAN+U single point, 4 runs (spin-polarised): from 89 s (54 atoms, 3×3×3 k-mesh) to 6.2 min (90 atoms, 18 k-points) on 16 vCPUs (AMD EPYC), summing to 15 min.", "Together these used 4.0 vCPU-hours."]}}